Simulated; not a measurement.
{"formula": "LaPd3Ga", "space_group": "Imma", "property": "relaxed structure and formation energy", "method": {"name": "r²SCAN", "program": "dft", "known_error": "On alloys and other crystals with few anions or none in our tests, it missed measured formation enthalpies by 0.05 eV per atom and volumes by 1.5% on average. Its competing phases and elements may have used any of our builds. Put on one zero, their energies agreed within 0.13 meV per atom in nine of ten, but about one magnetic run in fifty ended in another state."}, "notes": ["A learned potential took the relaxation's first steps, and DFT finished it. No distortion of lower symmetry was looked for, except any that an order of spins or orbitals brings, so the crystal may be unstable against one.", "The hull is built from a list of measured and predicted phases of these elements, in the same method. Most of those were relaxed by a learned potential and then loosely by DFT, which in a few left the potential's cell as it was.", "In our tests the cohesive energies of 22 transition metals missed by 0.4 eV per atom on average, and a compound carries its elements' errors in proportion.", "The states at the Fermi level are averaged over about 0.1 eV.", "A label such as Pd1 counts that element's sites, in the structure's order.", "The formation energy is relative to double hcp La, fcc Pd (ferromagnetic in r²SCAN, unlike the real metal; the moments lower that metal by about 10 meV per Pd atom) and α-Ga.", "Our list of phases has no other structure of this formula, so none was compared."], "structure": {"cell": {"a": 5.505, "b": 8.695, "c": 8.378}, "sites": [["La", "4e", 0, 0.25, 0.4645], ["Pd", "4e", 0, 0.25, 0.8479], ["Pd", "8g", 0.25, 0.0062, 0.25], ["Ga", "4a", 0, 0, 0]], "relaxed_in": "r²SCAN", "before_relaxation": {"source": "a calculated one from the Alexandria database", "space_group": "Imma", "cell": {"a": 5.562, "b": 8.597, "c": 8.504}, "sites": [["La", "4e", 0, 0.25, 0.4723], ["Pd", "4e", 0, 0.25, 0.842], ["Pd", "8g", 0.25, 0.0146, 0.25], ["Ga", "4a", 0, 0, 0]]}}, "values": {"formation_energy_eV_per_atom": -0.777, "energy_above_hull_meV_per_atom": 83, "cohesive_energy_eV_per_atom": 4.59, "band_gap_eV": 0.0, "states_at_fermi_level_per_eV_per_atom": 0.42, "unenhanced_sommerfeld_coefficient_mJ_per_K2_per_mol_of_atoms": 1.0, "density_g_per_cm3": 8.74, "volume_Å3_per_atom": 20.05, "magnetic_order": "none", "dimensions_of_bonding": 3, "is_polar": false, "nearest_neighbours_Å": {"Pd–Ga": 2.51, "La–Pd": 3.1}, "neighbours": {"La": "11 Pd at 3.10 to 3.55 Å and 4 Ga at 3.52 Å", "Pd1": "2 Ga at 2.52 Å, 6 Pd (4 at 2.74 and 2 at 3.20 Å) and 3 La (2 at 3.17 and 1 at 3.21 Å)", "Pd2": "2 Ga at 2.51 Å, 4 Pd (2 at 2.74 and 2 at 2.75 Å) and 4 La (2 at 3.10 and 2 at 3.55 Å)", "Ga": "6 Pd (4 at 2.51 and 2 at 2.52 Å) and 4 La at 3.52 Å"}, "lowest_mixture_of_other_formulas": [{"formula": "LaPd4Ga", "space_group": "Cmmm", "share_of_atoms": 0.6, "formation_energy_eV_per_atom": -0.835, "structure_is_by_analogy": true}, {"formula": "LaPd2Ga", "space_group": "Pnma", "share_of_atoms": 0.4, "formation_energy_eV_per_atom": -0.898, "structure_is_from": "the Materials Project"}], "energy_above_that_mixture_meV_per_atom": 83}, "notes_on_the_results": {"notes": ["No lower state came from starting with parallel spins."]}, "run_times": {"relaxation_and_ground_state": ["The learned potential PET-MAD, first guess at the structure, which DFT may not use (10 atoms): 15 s on 4 vCPUs (AMD EPYC).", "r²SCAN single point, 5 runs (10 atoms): from 21 s (192 k-points, light settings) to 39 s (192 k-points, spin-polarised, light settings) on 4 vCPUs (Intel Xeon), summing to 2.7 min.", "r²SCAN relaxation (10 atoms, 180 k-points, 7 steps): 22 s on 16 vCPUs (Intel Xeon).", "r²SCAN single point with band energies (10 atoms, 256 k-points, bands at 195 k-points): 17 s on 16 vCPUs (Intel Xeon).", "Together these used 22 vCPU-minutes."]}}